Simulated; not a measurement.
{"formula": "TlCdCl3", "space_group": "Pnma", "property": "infrared spectrum", "method": {"name": "r²SCAN+rVV10, from the harmonic vibrations at Γ and the Born charges, with the response to a field in r²SCAN", "program": "dft", "known_error": "In our tests of r²SCAN on 200 measured infrared and Raman lines of 41 crystals, half of the frequencies were within 1.6% and nine in ten within 7%, soft ones worst, but no intensity was compared with a measurement."}, "notes": ["By symmetry, the optical modes are 10Ag + 5B1g + 10B2g + 5B3g, seen in Raman spectra alone; 9B1u + 4B2u + 9B3u, seen in infrared spectra alone; and 5Au, seen in neither.", "Only a few kinds of bond are examined in naming a mode's motion, so it may also stretch others.", "The lines are at their harmonic, transverse frequencies. Stability away from Γ wasn't calculated. Intensities are areas, averaged over directions and for a mole of the formula as it's written. A relative one has the largest as 100, and is null where symmetry forbids the line. Brackets give the direction of the field that is absorbed. Only the main shares of the kinetic energy are given.", "The values leave out spin–orbit coupling.", "The remaining notes are on the crystal's structure and ground state.", "Without spin–orbit coupling, the gap in r²SCAN+rVV10 of a halide of Tl or Pb is typically about 10% too narrow.", "With spin–orbit coupling a gap in r²SCAN+rVV10 is usually too narrow, so it needn't be nearer the real one than the gap without."], "caution": "Some of these results are doubtful; see the notes after them.", "structure": {"cell": {"a": 8.857, "b": 3.942, "c": 14.735}, "sites": [["Tl", "4c", 0.0702, 0.25, 0.176], ["Cd", "4c", 0.3323, 0.25, 0.9431], ["Cl", "4c", 0.2096, 0.25, 0.7876], ["Cl", "4c", 0.3341, 0.25, 0.5048], ["Cl", "4c", 0.4751, 0.25, 0.103]], "relaxed_in": "r²SCAN+rVV10", "starting_structure": "a calculated one from the Materials Project"}, "values": {"infrared_active_lines": 22, "strongest_line_cm-1": 170, "its_intensity_km_per_mol": 129, "total_intensity_km_per_mol": 758, "highest_polar_longitudinal_frequency_cm-1": 244, "lines": [{"frequency_cm-1": 26, "symmetry": "Ag", "relative_intensity": null, "raman_active": true, "kinetic_energy": "Tl 93%"}, {"frequency_cm-1": 27, "symmetry": "B1g", "relative_intensity": null, "raman_active": true, "kinetic_energy": "Tl 95%"}, {"frequency_cm-1": 30, "symmetry": "Au", "relative_intensity": null, "raman_active": false, "kinetic_energy": "Tl 45%, Cd 37%, Cl 18%"}, {"frequency_cm-1": 31, "symmetry": "B1u (∥ c)", "relative_intensity": 0, "raman_active": false, "kinetic_energy": "Cd 49%, Cl 28%, Tl 24%"}, {"frequency_cm-1": 35, "symmetry": "B3g", "relative_intensity": null, "raman_active": true, "kinetic_energy": "Tl 99%"}, {"frequency_cm-1": 35, "symmetry": "Ag", "relative_intensity": null, "raman_active": true, "kinetic_energy": "Tl 64%, Cd 27%"}, {"frequency_cm-1": 38, "symmetry": "Au", "relative_intensity": null, "raman_active": false, "kinetic_energy": "Tl 55%, Cd 31%"}, {"frequency_cm-1": 39, "symmetry": "B2u (∥ b)", "relative_intensity": 3, "raman_active": false, "kinetic_energy": "Tl 47%, Cd 37%, Cl 16%"}, {"frequency_cm-1": 40, "symmetry": "B3u (∥ a)", "relative_intensity": 4, "raman_active": false, "kinetic_energy": "Tl 75%, Cd 16%"}, {"frequency_cm-1": 41, "symmetry": "B2g", "relative_intensity": null, "raman_active": true, "kinetic_energy": "Tl 73%, Cd 20%"}, {"frequency_cm-1": 46, "symmetry": "B3u (∥ a)", "relative_intensity": 10, "raman_active": false, "kinetic_energy": "Tl 66%, Cl 21%"}, {"frequency_cm-1": 55, "symmetry": "B1u (∥ c)", "relative_intensity": 4, "raman_active": false, "kinetic_energy": "Tl 49%, Cl 26%, Cd 24%"}, {"frequency_cm-1": 56, "symmetry": "B2g", "relative_intensity": null, "raman_active": true, "kinetic_energy": "Tl 88%"}, {"frequency_cm-1": 57, "symmetry": "B3u (∥ a)", "relative_intensity": 2, "raman_active": false, "kinetic_energy": "Cd 63%, Cl 35%"}, {"frequency_cm-1": 59, "symmetry": "B1g", "relative_intensity": null, "raman_active": true, "kinetic_energy": "Cd 82%, Cl 18%"}, {"frequency_cm-1": 60, "symmetry": "B3g", "relative_intensity": null, "raman_active": true, "kinetic_energy": "Cd 82%, Cl 17%"}, {"frequency_cm-1": 60, "symmetry": "B2g", "relative_intensity": null, "raman_active": true, "kinetic_energy": "Cd 49%, Tl 27%, Cl 24%"}, {"frequency_cm-1": 61, "symmetry": "B1u (∥ c)", "relative_intensity": 19, "raman_active": false, "kinetic_energy": "Tl 72%, Cl 18%"}, {"frequency_cm-1": 66, "symmetry": "Ag", "relative_intensity": null, "raman_active": true, "kinetic_energy": "Cd 39%, Tl 34%, Cl 27%"}, {"frequency_cm-1": 86, "symmetry": "Ag", "relative_intensity": null, "raman_active": true, "kinetic_energy": "Cd 58%, Cl 38%"}, {"frequency_cm-1": 92, "symmetry": "B2g", "relative_intensity": null, "raman_active": true, "kinetic_energy": "Cd 63%, Cl 29%"}, {"frequency_cm-1": 97, "symmetry": "B2u (∥ b)", "relative_intensity": 97, "raman_active": false, "kinetic_energy": "Cl 86%"}, {"frequency_cm-1": 99, "symmetry": "B1g", "relative_intensity": null, "raman_active": true, "kinetic_energy": "Cl 94%"}, {"frequency_cm-1": 100, "symmetry": "B1u (∥ c)", "relative_intensity": 42, "raman_active": false, "kinetic_energy": "Cl 84%"}, {"frequency_cm-1": 101, "symmetry": "B3u (∥ a)", "relative_intensity": 77, "raman_active": false, "kinetic_energy": "Cl 94%"}, {"frequency_cm-1": 101, "symmetry": "Ag", "relative_intensity": null, "raman_active": true, "kinetic_energy": "Cl 78%, Cd 19%"}, {"frequency_cm-1": 107, "symmetry": "B2g", "relative_intensity": null, "raman_active": true, "kinetic_energy": "Cl 90%"}, {"frequency_cm-1": 109, "symmetry": "Au", "relative_intensity": null, "raman_active": false, "kinetic_energy": "Cl 97%"}, {"frequency_cm-1": 110, "symmetry": "B3g", "relative_intensity": null, "raman_active": true, "kinetic_energy": "Cl 99%"}, {"frequency_cm-1": 116, "symmetry": "Ag", "relative_intensity": null, "raman_active": true, "kinetic_energy": "Cl 93%"}, {"frequency_cm-1": 119, "symmetry": "B3u (∥ a)", "relative_intensity": 45, "raman_active": false, "kinetic_energy": "Cl 77%, Cd 21%"}, {"frequency_cm-1": 125, "symmetry": "Au", "relative_intensity": null, "raman_active": false, "kinetic_energy": "Cl 94%", "motion": "stretches Cd–Cl"}, {"frequency_cm-1": 125, "symmetry": "B2u (∥ b)", "relative_intensity": 3, "raman_active": false, "kinetic_energy": "Cl 96%", "motion": "stretches Cd–Cl"}, {"frequency_cm-1": 133, "symmetry": "B3g", "relative_intensity": null, "raman_active": true, "kinetic_energy": "Cl 100%", "motion": "stretches Cd–Cl"}, {"frequency_cm-1": 134, "symmetry": "B1g", "relative_intensity": null, "raman_active": true, "kinetic_energy": "Cl 100%", "motion": "stretches Cd–Cl"}, {"frequency_cm-1": 136, "symmetry": "B1u (∥ c)", "relative_intensity": 0, "raman_active": false, "kinetic_energy": "Cl 81%, Cd 18%"}, {"frequency_cm-1": 144, "symmetry": "B2g", "relative_intensity": null, "raman_active": true, "kinetic_energy": "Cl 93%"}, {"frequency_cm-1": 155, "symmetry": "B3u (∥ a)", "relative_intensity": 9, "raman_active": false, "kinetic_energy": "Cl 96%", "motion": "stretches Cd–Cl"}, {"frequency_cm-1": 162, "symmetry": "Ag", "relative_intensity": null, "raman_active": true, "kinetic_energy": "Cl 93%", "motion": "stretches Cd–Cl"}, {"frequency_cm-1": 170, "symmetry": "Au", "relative_intensity": null, "raman_active": false, "kinetic_energy": "Cl 76%, Cd 24%", "motion": "stretches Cd–Cl"}, {"frequency_cm-1": 170, "symmetry": "B2u (∥ b)", "relative_intensity": 100, "raman_active": false, "kinetic_energy": "Cl 77%, Cd 23%", "motion": "stretches Cd–Cl"}, {"frequency_cm-1": 174, "symmetry": "B1u (∥ c)", "relative_intensity": 41, "raman_active": false, "kinetic_energy": "Cl 83%, Cd 17%", "motion": "stretches Cd–Cl"}, {"frequency_cm-1": 178, "symmetry": "B2g", "relative_intensity": null, "raman_active": true, "kinetic_energy": "Cl 93%", "motion": "stretches Cd–Cl"}, {"frequency_cm-1": 183, "symmetry": "B1u (∥ c)", "relative_intensity": 27, "raman_active": false, "kinetic_energy": "Cl 75%, Cd 25%", "motion": "stretches Cd–Cl"}, {"frequency_cm-1": 183, "symmetry": "B3u (∥ a)", "relative_intensity": 51, "raman_active": false, "kinetic_energy": "Cl 78%, Cd 22%", "motion": "stretches Cd–Cl"}, {"frequency_cm-1": 191, "symmetry": "B1g", "relative_intensity": null, "raman_active": true, "kinetic_energy": "Cl 83%, Cd 17%", "motion": "stretches Cd–Cl"}, {"frequency_cm-1": 191, "symmetry": "B3g", "relative_intensity": null, "raman_active": true, "kinetic_energy": "Cl 83%, Cd 17%", "motion": "stretches Cd–Cl"}, {"frequency_cm-1": 195, "symmetry": "Ag", "relative_intensity": null, "raman_active": true, "kinetic_energy": "Cl 78%, Cd 22%", "motion": "stretches Cd–Cl"}, {"frequency_cm-1": 201, "symmetry": "B2g", "relative_intensity": null, "raman_active": true, "kinetic_energy": "Cl 82%, Cd 17%", "motion": "stretches Cd–Cl"}, {"frequency_cm-1": 209, "symmetry": "B1u (∥ c)", "relative_intensity": 49, "raman_active": false, "kinetic_energy": "Cl 83%, Cd 16%", "motion": "stretches Cd–Cl"}, {"frequency_cm-1": 220, "symmetry": "Ag", "relative_intensity": null, "raman_active": true, "kinetic_energy": "Cl 90%", "motion": "stretches Cd–Cl"}, {"frequency_cm-1": 222, "symmetry": "B2g", "relative_intensity": null, "raman_active": true, "kinetic_energy": "Cl 94%", "motion": "stretches Cd–Cl"}, {"frequency_cm-1": 227, "symmetry": "B3u (∥ a)", "relative_intensity": 0, "raman_active": false, "kinetic_energy": "Cl 88%", "motion": "stretches Cd–Cl"}, {"frequency_cm-1": 232, "symmetry": "B1u (∥ c)", "relative_intensity": 5, "raman_active": false, "kinetic_energy": "Cl 96%", "motion": "stretches Cd–Cl"}, {"frequency_cm-1": 240, "symmetry": "Ag", "relative_intensity": null, "raman_active": true, "kinetic_energy": "Cl 89%", "motion": "stretches Cd–Cl"}, {"frequency_cm-1": 241, "symmetry": "B3u (∥ a)", "relative_intensity": 2, "raman_active": false, "kinetic_energy": "Cl 78%, Cd 21%", "motion": "stretches Cd–Cl"}, {"frequency_cm-1": 245, "symmetry": "B2g", "relative_intensity": null, "raman_active": true, "kinetic_energy": "Cl 83%, Cd 17%", "motion": "stretches Cd–Cl"}]}, "ground_state": {"method": "r²SCAN+rVV10", "program": "dft", "energy_above_hull_meV_per_atom": 0, "magnetic_order": "none"}, "notes_on_the_results": {"notes": ["The second strongest line, at 97 cm⁻¹, is 97% as strong as the strongest, so a small error could make them change places.", "The Born charges, as means over directions and each element's atoms, are 1.94 for Tl, 2.45 for Cd and −1.46 for Cl. A line's dipole needn't follow from the mean Born charges, since their principal values run from −1.91 to −1.09 for Cl."]}, "run_times": {"this_property": ["r²SCAN+rVV10 finite-difference Γ-point phonons with their ground state (20 atoms, 20 k-points): 77 s on 16 vCPUs (AMD EPYC).", "r²SCAN DFPT permittivity and Born charges with their ground state (20 atoms, 20 k-points, further k-points of its own for the field's response): 27 s on 16 vCPUs (Intel Xeon).", "Together these used 28 vCPU-minutes."]}}